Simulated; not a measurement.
{"formula": "Ta2W3", "space_group": "P4/mmm", "property": "orbital make-up of the electronic states", "method": {"name": "r²SCAN, with Löwdin's projections of the states", "program": "our DFT code", "known_error": "In our tests on 61 crystals, our DFT code and VASP agreed within 0.05 eV on a centre and 1 point on a share nine times in ten, but another choice of orbitals often changes a share by 10 to 60% of itself, and typically moves a centre by 0.1 eV, or by 0.3 for an early metal's d and 0.7 for a metal's p."}, "notes": ["Our DFT code projects the states on free atoms' orbitals, made orthogonal by Löwdin's method, and our own script averages over energy, so counts and shares are approximate.", "A shell's centre is the mean energy of the middle 80% of its filled states, over all its element's atoms, and its marks are the means around their 10% and 90% points. Its count includes its share of the bonds, so a formally empty shell has one too.", "Energies are from the Fermi level, and states are counted down to −17 eV. A shell may have gaps between its marks, so its centre is a mean and needn't be a level. Weight in a distant band can pull a mark far out, and the centre too.", "Densities of states are of both spins, and are converged to about 5%, except beside narrow peaks and in dips. Those at the Fermi level are averaged over about 0.1 eV, so beside a steep edge they take in its tail.", "The rest of the states lies in shells that aren't named, such as most elements' outer s, or in no orbital, as between the atoms. Most metals' empty p shells aren't projected on, so their neighbours' counts and shares take in part of that weight.", "These states are calculated without spin–orbit coupling, which would split Ta 5d and W 5d."], "caution": "The crystal's structure or ground state is in some doubt; see the notes after the results.", "structure": {"cell": {"a": 3.213, "c": 16.07}, "sites": [["Ta", "2g", 0, 0, 0.1986], ["Ta", "2g", 0, 0, 0.3994], ["W", "1a", 0, 0, 0], ["W", "1d", 0.5, 0.5, 0.5], ["W", "2h", 0.5, 0.5, 0.0967], ["W", "2h", 0.5, 0.5, 0.2984]], "relaxed_in": "r²SCAN", "starting_structure": "a calculated one from the Alexandria database"}, "values": {"filled_shells": {"Ta 5d": {"electrons_per_atom": 4.0, "centre_eV": -2.19, "lower_mark_eV": -4.4, "upper_mark_eV": -0.6}, "W 5d": {"electrons_per_atom": 5.0, "centre_eV": -2.28, "lower_mark_eV": -4.5, "upper_mark_eV": -0.6}}, "states_at_the_fermi_level_per_eV_per_atom": 0.52, "mean_states_per_eV_per_atom_in_ranges_from_the_fermi_level": {"−1.5 to 0 eV": 1.18, "−0.3 to 0 eV": 0.73, "0 to 0.3 eV": 0.42, "0 to 1.5 eV": 0.38}, "shares_at_the_fermi_level_percent": {"W 5d": 52, "Ta 5d": 29, "the rest": 19}, "states_at_the_fermi_level_per_eV_per_atom_of_its_element": {"Ta 5d": 0.38, "W 5d": 0.46}}, "ground_state": {"method": "r²SCAN", "program": "our DFT code", "energy_above_hull_meV_per_atom": 16, "magnetic_order": "none"}, "notes_on_the_results": {"notes": ["Within 1.5 eV of the Fermi level the density of states, per eV and atom and averaged over about 0.1 eV, is highest (1.60) at −0.95 eV. It stays above half of that from −2.73 to −0.23 eV, which reaches beyond those 1.5 eV. Within 1.5 eV of the Fermi level it is lowest (0.30) at +0.70 eV.", "The remaining notes are on the crystal's structure and ground state.", "The crystal lies 16 meV per atom above another structure of this formula, one from our own calculations in space group I4/mmm."]}, "run_times": {"this_property": ["Our DFT code, r²SCAN single point with density of states (10 atoms, 363 k-points, 1,600-point k-mesh for the density of states): 15 s on 16 vCPUs (AMD EPYC)."]}}